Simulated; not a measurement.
{"formula": "La2MgMoO6", "space_group": "P2_1/c", "property": "dielectric response", "method": {"name": "r²SCAN+U (U = 2.7 eV on Mo) finite displacements for the vibrations and the Born charges, by forces and Berry phases, and HSE06 perturbation theory for the electronic permittivity, at 0 K, in its magnetic order and averaged over that order's domains", "program": "dft", "known_error": "In our tests of this method on magnetic insulators in which HSE06 gave a value, most of them with a U, the electronic permittivity was typically 5% from the measured one (12 crystals, whose mean errors reached 10%), and the static one typically 7% (15, many measured at room temperature, whose mean errors reached 21%), but no tested crystal had a moment on a 4d or 5d metal."}, "notes": ["Perturbation theory here doesn't take r²SCAN with spin, so the electronic permittivity is HSE06's, on the same structure.", "The indices and the reflectance, at normal incidence, hold well below the gap and above the vibrations, and the polarisability is by Clausius and Mossotti's relation. A single permittivity is a mean over directions, and the single index and the reflectance follow from the mean electronic permittivity. The principal indices are listed lowest first, and the birefringence is their spread.", "Tensors have x along a and y in the plane of a and b, and a Born tensor is that of the atom at its site's listed position, with a row for each direction of the field. An element's sites are numbered in the structure's order.", "The listed frequencies are harmonic, at Γ and transverse, with each degenerate set given once. Stability away from Γ wasn't calculated.", "The remaining notes are on the crystal's structure and ground state.", "The gap in r²SCAN+U may be too narrow, but a U on Mo or W can also open a gap in a crystal that is really a metal.", "r²SCAN+U can choose the wrong magnetic order, or give one to a crystal that really has none."], "values": {"static_permittivity": 23.4, "electronic_permittivity": 4.6, "ionic_permittivity": 18.8, "refractive_index": 2.14, "principal_refractive_indices": [2.132, 2.145, 2.156], "birefringence": 0.024, "reflectance_below_the_gap": 0.132, "electronic_polarisability_Å3_per_formula_unit": 16.6, "static_permittivity_tensor": [[21.6, 0, -1.2], [0, 24.0, 0], [-1.2, 0, 24.6]], "electronic_permittivity_tensor": [[4.57, 0, 0.04], [0, 4.6, 0], [0.04, 0, 4.63]], "born_charges_e": [{"site": "La", "mean": 4.28, "tensor": [[4.43, 0.24, 0.25], [0.25, 4.29, 0.12], [-0.14, 0.33, 4.14]]}, {"site": "Mg", "mean": 2.43, "tensor": [[2.35, 0.04, -0.17], [-0.13, 2.45, 0.05], [0.09, 0.01, 2.48]]}, {"site": "Mo", "mean": 4.33, "tensor": [[4.01, 0.6, -0.43], [0.99, 4.19, 0.03], [0.29, 0.24, 4.8]]}, {"site": "O1", "mean": -2.48, "tensor": [[-2.77, 0.17, -0.19], [0.13, -2.37, 0.1], [-0.29, 0.04, -2.31]]}, {"site": "O2", "mean": -2.6, "tensor": [[-2.33, -0.5, -0.25], [-0.47, -3.13, -0.5], [-0.24, -0.5, -2.33]]}, {"site": "O3", "mean": -2.59, "tensor": [[-2.51, 0.17, 0.49], [0.13, -2.12, 0.12], [0.47, 0.2, -3.13]]}], "infrared_active_frequencies_cm-1": [81, 109, 114, 147, 158, 164, 174, 175, 193, 252, 265, 269, 283, 288, 301, 323, 327, 332, 333, 348, 359, 365, 374, 388, 406, 428, 462, 522, 528, 539, 543, 551, 585], "permittivity_that_each_adds": [0.0, 0.09, 0.25, 4.0, 3.09, 2.54, 0.69, 0.43, 0.08, 0.12, 0.07, 0.48, 0.56, 0.5, 1.16, 0.28, 0.04, 0.86, 0.07, 0.01, 0.95, 0.59, 0.84, 0.05, 0.01, 0.06, 0.01, 0.0, 0.37, 0.02, 0.24, 0.3, 0.01], "other_optical_frequencies_cm-1": [90, 101, 122, 134, 141, 159, 162, 191, 199, 261, 277, 311, 314, 342, 377, 394, 408, 448, 507, 530, 537, 638, 678, 698], "highest_polar_longitudinal_frequency_cm-1": 679}, "structure": {"cell": {"a": 5.643, "b": 5.705, "c": 9.675, "beta": 125.12}, "sites": [["La", "4e", 0.2356, 0.0417, 0.7477], ["Mg", "2a", 0, 0, 0], ["Mo", "2d", 0.5, 0, 0.5], ["O", "4e", 0.1556, 0.2099, 0.4508], ["O", "4e", 0.25, 0.7159, 0.4536], ["O", "4e", 0.342, 0.0222, 0.2538]], "relaxed_in": "r²SCAN+U (U = 2.7 eV on Mo)", "starting_structure": "a calculated one from the Alexandria database"}, "ground_state": {"method": "r²SCAN+U", "program": "dft", "energy_above_hull_meV_per_atom": 0, "magnetic_order": "antiferromagnetic"}, "notes_on_the_results": {"notes": ["Of the 18.8 that the ions add to the mean permittivity, 4.00 comes from the vibration at 147 cm⁻¹ (kinetic energy 39% La, 38% O and 20% Mo), 3.09 from that at 158 cm⁻¹ (33% O, 32% La and 31% Mo) and 2.54 from that at 164 cm⁻¹ (39% La, 30% Mo and 26% O). The lowest vibration that adds 0.1 or more is at 114 cm⁻¹ (79% La and 17% Mo), and adds 0.25. The polar vibrations' mean frequency, weighted by what each adds and taken over inverse squares, is 188 cm⁻¹.", "The lowest optical vibration's kinetic energy is 85% La, and the highest one's 100% O.", "The structure's symmetry forbids piezoelectricity.", "For comparison, the crystal was relaxed again and calculated wholly in PBEsol, with a U of 4.38 eV on Mo. Its volume there is 1.5% smaller. Its gap on the k-mesh is then 1.64 eV. That gives a mean electronic permittivity of 5.19 and a static one of 23.5, with the lowest vibration at 79 cm⁻¹. That relaxation, and any run in PBEsol with phonons or Berry phases, count in this record's times, but not in its values."]}, "run_times": {"this_property": ["r²SCAN+U finite-difference Γ-point phonons with their ground state (40 atoms, 36 k-points, spin-polarised): 2.0 h on 16 vCPUs (Intel Xeon).", "r²SCAN+U single point with Berry-phase polarisation, 61 runs (40 atoms, 60 k-points, spin-polarised): 55 s to 6.5 min each on 16 vCPUs, summing to 3.3 h.", "HSE06 single point (40 atoms, 12 k-points, spin-polarised): 11 min on 16 vCPUs (AMD EPYC).", "HSE06 DFPT permittivity and Born charges with their ground state (40 atoms, 12 k-points, further k-points of its own for the field's response, spin-polarised): 17 min on 32 vCPUs (Intel Xeon).", "PBEsol+U single point, 2 runs (40 atoms, 16 k-points, spin-polarised): 64 s to 1.7 min each on 4 vCPUs (Intel Xeon).", "PBEsol+U single point (40 atoms, 80 k-points, spin-polarised): 25 s on 16 vCPUs (AMD EPYC).", "PBEsol+U search for the lowest filling of the orbitals (40 atoms, 6 k-points, spin-polarised, light settings): 8.0 min on 4 vCPUs (Intel Xeon).", "PBEsol+U relaxation (40 atoms, 16 k-points, spin-polarised, 8 steps): 54 s on 16 vCPUs (Intel Xeon).", "PBEsol+U single point with band energies, 3 runs (40 atoms, 80 k-points, spin-polarised): from 79 s (bands at 10 k-points) to 2.5 min (bands at 76 k-points) on 16 vCPUs (Intel Xeon), summing to 6.0 min.", "PBEsol+U DFPT Γ-point phonons, permittivity and Born charges with their ground state (40 atoms, 36 k-points, further k-points of its own for the field's response, spin-polarised): 16 min on 16 vCPUs (Intel Xeon).", "Together these used 104 vCPU-hours."]}}